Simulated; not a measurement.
{"formula": "CaCu2S2", "space_group": "P-3m1", "property": "Bader charges", "method": {"name": "r²SCAN, with Bader's analysis of the density", "program": "our DFT code", "known_error": "In our tests on over 100 crystals, our DFT code's and VASP's mean charges of an element differed by 0.01 e in the median, and by about 0.3 e at most, in perchlorates, where our DFT code's match a calculation with all the electrons."}, "notes": ["A Bader charge is not an oxidation state: in a salt it's usually smaller, and in an alloy it also counts how the atoms share the space.", "Our own script averages the atoms' charges, and gives any maximum of the density on a bond between two like atoms of a non-metal or metalloid to those atoms.", "The remaining notes are on the crystal's structure and ground state.", "r²SCAN puts Cu's and Ag's filled d levels too high, so such a compound's gap is typically 0.6 to 1.1 eV too narrow, and can close."], "caution": "The crystal's structure or ground state is in some doubt; see the notes after the results.", "structure": {"cell": {"a": 3.894, "c": 6.505}, "sites": [["Ca", "1a", 0, 0, 0], ["Cu", "2d", "1/3", "2/3", 0.3743], ["S", "2d", "1/3", "2/3", 0.7412]], "relaxed_in": "r²SCAN", "starting_structure": "a measured one from the Crystallography Open Database"}, "values": {"mean_charges_e": {"Ca": 1.47, "Cu": 0.47, "S": -1.2}, "mean_basin_volumes_Å3": {"Ca": 12.6, "Cu": 13.2, "S": 23.2}}, "ground_state": {"method": "r²SCAN", "program": "our DFT code", "energy_above_hull_meV_per_atom": 17, "magnetic_order": "none"}, "notes_on_the_results": {"notes": ["The remaining notes are on the crystal's structure and ground state.", "Only estimates put some other structures of this formula higher, so one may still be lower. They rest partly on a stored DFT result in our DFT code's r²SCAN+rVV10, shifted by a fit to the scale of our DFT code's r²SCAN, and partly on a structure that a learned potential relaxed, and DFT didn't."]}, "run_times": {"this_property": ["Our DFT code, r²SCAN single point with Bader charges (5 atoms, 450 k-points): 5 s on 4 vCPUs (AMD EPYC)."]}}